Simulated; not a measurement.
{"material": "amorphous As₄₅Sb₁₃Te₄₂", "family": "chalcogenide glasses", "design": {"Ge": 0, "As": 45, "Sb": 13, "Si": 0, "Ga": 0, "chalcogens": {"Te": 100}}, "nominal_atomic_percent": {"As": 45, "Sb": 13, "Te": 42.0}, "method": "A learned potential (a NEP fitted to r²SCAN-D3) cooled 16 melts of about 400 atoms from 1400 K at 0.5 K/ps in LAMMPS. The melts were cooled under 0.1 GPa, which was then released. The densities and neighbours are the potential's, at 300 K, over the 16 that stayed amorphous. The mean coordination counts an atom's neighbours, which lie within 1.18 times the sum of the covalent radii. The neighbours are counted in the same way. The rest are means over small cells, which the potential quenched faster. r²SCAN-D3 in the DFT code relaxed the atoms without spin, in a cell whose volume the potential had set, and HSE06 was run on the result. A gap lies between a cell's highest filled and lowest empty levels at Γ. The gap without tail states leaves about four orbitals per hundred atoms out of each band. The formation energy is from the elements' crystals, with no correction. The quench is many orders of magnitude faster than any real melt's, and the glass has no hydrogen or pores, so a deposited film may be denser or lighter. This composition may crystallise or unmix when it is really melted. In tests r²SCAN-D3 lowered the potential's resting cells by 20 to 75 meV/atom, so the potential's structures are approximate. No glass with Sb and without Ge was compared with measurements. In such selenides this potential has given Sb four Se at 2.72 Å, where measured Ge–Ga–Sb–Se glasses have three at 2.58 Å, so this network may be its artefact.", "check_against_measurements": {"summary": "This method's density was compared with 44 bulk chalcogenide glasses. It was 5% low on average and 12% low at worst, and a change between any two was off by 4.4% (root mean square). Between like glasses of one series it did no better than keeping the volume of an atom constant. The error follows the composition, for a reason that is unchecked. Ge–As–Se glasses with at most 25% Ge and at least 60% Se were 6 to 10% too light and GeS₂ 12%, while selenides with 33 to 40% Ge were within 2%, glasses with Ga within about 3%, and tellurides 0 to 5% too light. The number density is the same quantity over the known mean mass, so it has the same errors. No deposited film was compared, and nor was any gap, formation energy or coordination number.", "properties": {"density": {"bar": "met", "least_change_taken_as_resolved": "13%"}, "number density": {"bar": "met", "least_change_taken_as_resolved": "13%"}}}, "density_g_per_cm3": {"mean": 5.47, "standard_error": 0.009}, "atoms_per_nm3": {"mean": 31.939, "standard_error": 0.05}, "mean_coordination": {"mean": 2.797, "standard_error": 0.009}, "formation_energy_ev_per_atom": {"mean": 0.084, "standard_error": 0.005}, "r2scan_gap_ev": {"mean": 0.524, "standard_error": 0.056}, "r2scan_gap_without_tail_states_ev": {"mean": 1.043, "standard_error": 0.031}, "hse06_gap_ev": {"mean": 0.762, "standard_error": 0.076}, "hse06_gap_without_tail_states_ev": {"mean": 1.344, "standard_error": 0.038}, "each_glass_density_g_per_cm3": [5.468, 5.489, 5.405, 5.491, 5.5, 5.423, 5.448, 5.484, 5.453, 5.445, 5.525, 5.497, 5.525, 5.437, 5.46, 5.47], "neighbours": {"As": {"As": {"number": 2.0, "distance_angstrom": 2.511}, "Sb": {"number": 0.177, "distance_angstrom": 2.767}, "Te": {"number": 0.908, "distance_angstrom": 2.692}}, "Sb": {"As": {"number": 0.612, "distance_angstrom": 2.767}, "Sb": {"number": 0.043, "distance_angstrom": 3.023}, "Te": {"number": 2.903, "distance_angstrom": 2.952}}, "Te": {"As": {"number": 0.973, "distance_angstrom": 2.692}, "Sb": {"number": 0.898, "distance_angstrom": 2.952}, "Te": {"number": 0.382, "distance_angstrom": 2.959}}}, "small_cells": {"asked": 6, "relaxed": 6, "with_hse06": 6, "whose_relaxation_ended_early": 0, "with_crystalline_order": 0}, "run_times": ["a learned potential's quench at 0.5 K/ps in LAMMPS, 4 melts to a run, 4 runs (400 atoms): 6,628 to 7,552 s each on 4 vCPUs (AMD EPYC).", "a learned potential's quench of 6 small cells in LAMMPS (80 atoms): 224 s on 4 vCPUs (AMD EPYC).", "r²SCAN-D3 relaxation, 6 runs (80 to 82 atoms): 207 to 632 s each on 16 vCPUs (AMD EPYC).", "r²SCAN-D3 single point, 6 runs (80 to 82 atoms): 12 to 27 s each on 16 vCPUs (AMD EPYC, Intel Xeon).", "HSE06 single point, 6 runs (80 to 82 atoms): 26 to 45 s each on 16 vCPUs (AMD EPYC)."]}